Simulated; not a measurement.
{"formula": "HfO2", "space_group": "P2_1/c", "property": "the gap and the moments in a hybrid functional", "method": {"name": "a hybrid functional, starting from the crystal as relaxed in r²SCAN", "program": "dft", "settings": {"hybrid": "r2SCANh"}, "run_in": "r²SCANh", "as_run": ["The DFT code calculated the crystal as relaxed in r²SCAN, with no atom moved, in r²SCANh, which has 10% exact exchange at every range, with the rest of exchange and correlation from r²SCAN."], "in_general": "Bands and any moments are made self-consistent in the hybrid from the ground state's magnetic order, with atoms held and without spin–orbit coupling. The less a crystal screens, the more exact exchange it needs. In our tests against 125 nonmagnetic solids' measured gaps, HSE06 was mostly nearer where PBE0 gave under 5 eV, which averaged 0.5 too wide. PBE0 was nearer above. Beyond 6.5 eV both fell short. The DFT code gives the levels and the moments, and our own scripts find the band edges among them."}, "notes": ["The DFT code calculated the crystal as relaxed in r²SCAN, with no atom moved, in r²SCANh, which has 10% exact exchange at every range, with the rest of exchange and correlation from r²SCAN."], "values": {"band_gap_by_r²SCANh_in_eV": 5.47}, "structure": {"cell": {"a": 5.114, "b": 5.181, "c": 5.296, "beta": 99.49}, "sites": [["Hf", "4e", 0.2238, 0.0419, 0.2919], ["O", "4e", 0.0521, 0.7424, 0.5214], ["O", "4e", 0.4302, 0.1665, 0.6558]], "relaxed_in": "r²SCAN", "starting_structure": "a measured one from the Crystallography Open Database"}, "notes_on_the_results": {"notes": ["Band gap (r²SCANh): 5.47 eV, indirect, from Γ to the zone-boundary point k = (0.5, 0, 0). The least direct gap is 5.54 eV, at a point near k = (0.45, 0, 0.13). r²SCAN's own gap is 4.59 eV, and its least direct gap is 4.66 eV. Here k is in the reciprocal axes of the conventional cell."]}, "run_times": {"this_calculation": ["r²SCANh single point with band energies (12 atoms, 40 k-points, bands at 5 k-points): 38 s on 16 vCPUs (Intel Xeon)."]}}